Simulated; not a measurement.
{"formula": "NaZnAlF6", "space_group": "P-31c", "property": "orbital make-up of the electronic states", "method": {"name": "r²SCAN, with Löwdin's projections of the states", "program": "our DFT code", "known_error": "In our tests on 61 crystals, our DFT code and VASP agreed within 0.05 eV on a centre and 1 point on a share nine times in ten, but another choice of orbitals often changes a share by 10 to 60% of itself, and typically moves a centre by 0.1 eV, or by 0.3 for an early metal's d and 0.7 for a metal's p."}, "notes": ["Our DFT code projects the states on free atoms' orbitals, made orthogonal by Löwdin's method, and our own script averages over energy, so counts and shares are approximate.", "A shell's centre is the mean energy of the middle 80% of its filled states, over all its element's atoms, and its marks are the means around their 10% and 90% points. Its count includes its share of the bonds, so a formally empty shell has one too.", "What a shell has below the lowest energy that is counted, as in the 2s bands of N, O and F, is left out, so its count can be short.", "In our tests against measurement (in arXiv:1505.05245 and arXiv:2007.11150), r²SCAN put the d states of Zn and Cd 1.6 to 3.2 eV too high.", "Energies are from the valence-band top, and states are counted down to −12 eV, or −17 for Zn 3d. A shell may have gaps between its marks, so its centre is a mean and needn't be a level. Weight in a distant band can pull a mark far out, and the centre too.", "The shares of the highest filled and the lowest empty state are means over any states that are degenerate with them. Those within 0.3 eV can differ, since a flatter band nearby can outweigh that state.", "The remaining notes are on the crystal's structure and ground state.", "The gap of a halide in r²SCAN is typically 25 to 35% too narrow, by our tests."], "caution": "Some of these results are doubtful; see the notes after them.", "structure": {"cell": {"a": 5.107, "c": 9.558}, "sites": [["Na", "2b", 0, 0, 0], ["Zn", "2c", "1/3", "2/3", 0.25], ["Al", "2d", "2/3", "1/3", 0.25], ["F", "12i", 0.0319, 0.3811, 0.6434]], "relaxed_in": "r²SCAN", "starting_structure": "a calculated one from the Alexandria database"}, "values": {"filled_shells": {"Zn 3d": {"electrons_per_atom": 10.0, "centre_eV": -2.5, "lower_mark_eV": -4.1, "upper_mark_eV": -0.3}, "Al 3p": {"electrons_per_atom": 0.5, "centre_eV": -3.57, "lower_mark_eV": -4.3, "upper_mark_eV": -1.8}, "F 2p": {"electrons_per_atom": 5.7, "centre_eV": -2.31, "lower_mark_eV": -4.3, "upper_mark_eV": -0.7}}, "shares_within_0.3_eV_of_the_valence_band_top_percent": {"F 2p": 63, "Zn 3d": 36, "the rest": 1}, "shares_within_0.3_eV_of_the_conduction_band_bottom_percent": {"F 2p": 6, "Al 3p": 1, "the rest": 93}, "shares_of_the_highest_filled_state_percent": {"F 2p": 64, "Zn 3d": 36, "the rest": 1}, "shares_of_the_lowest_empty_state_percent": {"F 2p": 4, "the rest": 96}}, "ground_state": {"method": "r²SCAN", "program": "our DFT code", "energy_above_hull_meV_per_atom": 5, "magnetic_order": "none"}, "notes_on_the_results": {"notes": ["The rest of the states lies in shells that aren't named, such as most elements' outer s, or in no orbital, as between the atoms. At the conduction-band bottom it is so large that the named shells are a poor description. Most metals' empty p shells aren't projected on, so their neighbours' counts and shares take in part of that weight."]}, "run_times": {"this_property": ["Our DFT code, r²SCAN single point with density of states (18 atoms, 108 k-points, 1,014-point k-mesh for the density of states): 8 s on 16 vCPUs (AMD EPYC)."]}}